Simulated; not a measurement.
{"formula": "CaTiRuO6", "space_group": "P-3", "property": "dielectric response", "method": {"name": "PBEsol+U (U = 3.5 eV on Ru) perturbation theory, at 0 K", "program": "dft", "known_error": "In our tests of PBEsol on magnetic insulators, nearly all with a U, the electronic permittivity was typically 17% above the measured one (17 crystals, whose mean errors ran from 5 to 40%), and the static one typically 15% off, mostly too high, and at worst by about 43% (19, many measured at room temperature), but no tested crystal had a moment on a 4d or 5d metal."}, "notes": ["HSE06, or a U, can also open a gap in a crystal that is really a metal, and an insulator's response then doesn't apply to it.", "The remaining notes are on the crystal's structure and ground state.", "Without a U, r²SCAN can turn an insulating oxide or halide with moments into a metal.", "r²SCAN can give a metal moments that are too large, or that the real one lacks, and can choose the wrong order."], "caution": "Some of these results are doubtful; see the notes after them.", "structure": {"cell": {"a": 5.101, "c": 9.966}, "sites": [["Ca", "1a", 0, 0, 0], ["Ca", "1b", 0, 0, 0.5], ["Ti", "2d", "1/3", "2/3", 0.2363], ["Ru", "2d", "1/3", "2/3", 0.7396], ["O", "6g", 0.005, 0.3742, 0.6414], ["O", "6g", 0.0076, 0.6371, 0.8541]], "relaxed_in": "r²SCAN", "starting_structure": "a calculated one from the Alexandria database"}, "values": {"static_permittivity": null, "electronic_permittivity": null, "ionic_permittivity": null, "refractive_index": null, "principal_refractive_indices": null, "birefringence": null, "reflectance_below_the_gap": null, "electronic_polarisability_Å3_per_formula_unit": null, "static_permittivity_tensor": null, "electronic_permittivity_tensor": null, "born_charges_e": null, "infrared_active_frequencies_cm-1": null, "permittivity_that_each_adds": null, "other_optical_frequencies_cm-1": null, "highest_polar_longitudinal_frequency_cm-1": null}, "ground_state": {"method": "r²SCAN", "program": "dft", "energy_above_hull_meV_per_atom": 75, "magnetic_order": "ferromagnetic"}, "notes_on_the_results": {"notes": ["No permittivity is given. In r²SCAN the gap is under 0.3 eV, so the crystal was relaxed again in PBEsol+U, with a U of 3.5 eV on Ru. These results are for that crystal, and the structure that is given is the one from which it began. The new cell is 1.1% smaller. In PBEsol+U the crystal has no gap, so it screens a steady field completely.", "The crystal has no gap in r²SCAN, and a separate run found one of 0.91 eV in HSE06.", "The remaining notes are on the crystal's structure and ground state.", "The crystal's relaxation began in space group P-31c with 18 atoms in the primitive cell, and didn't keep that symmetry.", "The ground state's Fermi level lies about 0.3 eV below a gap of about 0.6 eV, with 2 holes between them for every 18 atoms.", "The ground state leaves out spin–orbit coupling, which is strong on Ru, and can change or remove the moments, and with them the order and any gap."]}, "run_times": {"this_property": ["r²SCAN+U single point (36 atoms, 24 k-points, spin-polarised): 20 s on 16 vCPUs (Intel Xeon).", "r²SCAN+U relaxation, 2 runs (36 atoms, spin-polarised): 66 s (240 k-points, 2 steps) and 3.4 min (112 k-points, 8 steps) on 16 vCPUs.", "PBEsol+U single point, 7 runs (spin-polarised): from 7 s to 36 s (both of those: 36 atoms, 24 k-points) on 16 vCPUs, summing to 2.3 min.", "PBEsol+U search for the lowest filling of the orbitals (36 atoms, 12 k-points, spin-polarised, light settings): 5.0 min on 4 vCPUs (Intel Xeon).", "PBEsol+U relaxation, 2 runs (36 atoms, spin-polarised): 66 s (112 k-points, 8 steps) and 2.4 min (240 k-points, 2 steps) on 16 vCPUs.", "PBEsol+U single point with band energies, 3 runs (18 atoms, 480 k-points, spin-polarised): from 23 s (bands at 93 k-points) to 41 s (bands at 34 k-points) on 16 vCPUs, summing to 98 s.", "Together these used 3.6 vCPU-hours."]}}